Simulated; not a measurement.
{"title": "A matched pair for the selective deposition of HfO₂: HfCl₄, with tBuCOOH as the inhibitor, on Cu(111) and on Si₃N₄", "precursor": "HfCl₄ [hafnium tetrachloride]", "inhibitor": "tBuCOOH [pivalic acid]", "co-reactant": "H₂O [water]", "method": "Plane-wave PAW DFT, on periodic slabs. Learned potentials quenched any glass and proposed the poses and paths, and r²SCAN+rVV10 refined the lowest, so it gives the structures, bond lengths and charges. The other functionals' energies are single points on those structures, with hybrids only where the slab has a gap. A lower pose or path may exist, and only a few sorts of first reaction were searched. On a layer those were up to three sorts at what is left of the surface, and one attack on the inhibitor.", "known_errors": "Such calculations failed our test of whether they predict a measured selectivity. A kinetic rule, which we fixed beforehand, turned their energies into a call of growth on one surface, on the other, or with no selectivity. It was right for 22 of 50 published cases (44%), where always saying “no selectivity” is right for 25. Of the 25 selective cases it got 6 and had 3 backwards, and it called 9 of the other 25 selective. Where all the functionals agreed it was right for 19 of 38. On 24 further cases it got 11, as does that same guess. This tests the slabs, the energies and that rule together, and says nothing of any one energy's accuracy. The simpler comparisons of rates that are given here weren't tested themselves, and neither they nor the methods' agreement should be read as a forecast of whether or where a film grows. Each surface is one small, ideal patch, which is taken to stay as it is. A rate is that of the most reactive site that was found, however scarce, so a face with few such sites can seem as reactive as one with many. Steps, grain boundaries, dirt, later reactions, the precursor's decomposition in the gas and the growth of nuclei are left out, so a ratio of first steps' rates isn't a film's selectivity. This method's transition states missed our check against measurements: r²SCAN+rVV10 put 18 of 19, mostly of small molecules on silicon and metals, lower against the gas than experiments do, and was off by 0.38 eV on average (76% of their mean size, or 3.7 decades in a rate at 250 °C), and rev-vdW-DF2 by 0.30 eV (59%). A second check judged r²SCAN+rVV10's mean errors by pass marks that we fixed beforehand. Its measurements are mostly of small molecules, and its desorptions mostly of weakly bound ones, near 200 K. The 55 free-energy barriers to desorption from metals were 22% off, mostly too high, which passes, but is no better than guessing one value for all (rev-vdW-DF2 was 30% off, mostly too low, and misses). Without Au and Ag r²SCAN+rVV10's error is 32%, which would miss. The 31 on bare oxides and graphite were 18% off, which passes (rev-vdW-DF2 was 29% off, and misses). The 20 prefactors of desorption were 1.5 decades off, mostly too high, which only just passes, but is no better than guessing one value for all. The 16 free-energy barriers to a first reaction on metals were 26% off, mostly too low, which misses (rev-vdW-DF2 was 26% off, mostly too low, and misses). The 14 free-energy barriers to a layer's decomposition on metals were 51% off, mostly too high, which misses, and is no better than guessing one value for all (rev-vdW-DF2 was 50% off, and misses). The worst was four times too high, in a perfect layer that left its fragments no free site, and 3 more layers gave no value. The 10 chances that a precursor reacts at a collision were 4.2 decades off, too high in 8, which misses, and is no better than guessing one value for all (rev-vdW-DF2 was 4.0 decades off, too high in 8, and misses). About half of those references are our estimates from the dose that saturates a face, whereas the calculation is for its best site. The 12 chances that H₂ or CH₄ reacts at a collision with a metal were 1.6 decades off, too high in 12, which passes (rev-vdW-DF2 was 1.0 decades off, too high in 10, and passes). The 43 full layers' densities were 27% off, which misses. On metals the outcome was right for 42 of 43 molecules that react on heating, and 18 of 27 that leave whole, which misses. Another 5 of its slowest cases hadn't ended. No rate was checked for a precursor of Mo, Ru or Hf, on a native oxide, or for any precursor on a layer. The Si₃N₄ slab isn't in its lowest form. The values here count from the slab as it was prepared, unless they say otherwise.", "definitions": "Energies are electronic ones, in eV, with no zero-point term. A binding energy, a top and a reaction energy count from the surface and the molecule apart, and are negative where they lie lower. A reaction's top is its highest saddle, or what stands in for one, and its products may lie higher still. Its barrier is that top above the whole molecule's bound state, as it's given. No barrier was searched between that state and the gas or a path's start, so the desorption barrier is taken as the binding's size. A reaction's values are those of the site where its path was followed, and its product may lie lower at another. A table of the fastest reaction's rates takes each method's own fastest at each temperature. But on a layer each reaction's way in from the gas was followed too, and gives the top where it's the harder step. A layer's loss counts from the intact layer, with any co-reactant apart. It's that of one of the better-held molecules, so a weaker one may go sooner, and the last ones later. A method that has no value for it is given r²SCAN+rVV10's in the fates. Those and the uptakes are a freshly dosed layer's, before any co-reactant. A star marks what is bound to the surface, and ·H a molecule or ligand that has taken up a hydrogen.", "rates": {"about": "Rates are by transition-state theory, from each named method's energies on r²SCAN+rVV10's structures, with a value for each temperature. The spread is the range of the methods' logarithms. rev-vdW-DF2 and optB88-vdW are close kin, so their agreement shows little. Gases are ideal, with their translation, rigid rotation, symmetry number and spin. Calculated vibrations are r²SCAN+rVV10's harmonic ones, of the whole molecule and of the surface's light atoms that it engages. A small imaginary one counts as real, and any under 50 cm⁻¹ is raised to that. Vibrations from the clean face are r²SCAN+rVV10's harmonic ones for the same sort of state without the inhibitor, so they leave out any entropy that crowding takes. Estimated vibrations come from a rule of ours, which turns a gas's rigid motions into soft vibrations and is fitted to calculated ones, so their prefactors are only typical ones. On 919 calculated states, most of them outside that fit, it misses the free energy's thermal part by 12% on average (about 13-fold in a rate at 280 °C), and by far more with bulky ligands, so it's shifted to match a like calculated state where there is one. Every site is taken to cover 0.2 nm², to match the calculated one, to ignore its neighbours and to trap each molecule that strikes it while it's empty. Desorption follows from that by detailed balance. “At once” marks a constant over kT/h, about 10¹³ s⁻¹, where this theory fails and no spread is given. A reaction's rate is how fast an unreacted site is converted for good, if that were its only reaction. A product can fall back until its by-product leaves, or until a further step uses it up, which is assumed to take a second. Only the time that a site spends unreacted is counted, so a rate can exceed that step's. A layer's group that leaves as a molecule counts as lost only once it's in the gas. An H atom that splits off an arriving molecule on a metal is assumed not to return. The rate includes the wait for a molecule, so it can't exceed the collisions, and methods that all reach that limit may still differ on the barrier. Tunnelling, other conformers and a weakly bound molecule's free gliding are left out, so the spread isn't the whole error. These are single steps on an ideal face, and not rates of growth.", "celsius": [150, 250, 350], "pressures_Pa": {"precursor": 10, "inhibitor": 100, "co-reactant": 100}}, "surfaces": {"Cu(111)": {"is": "bare Cu(111)", "work_function_eV": {"r²SCAN+rVV10": 4.93}}, "Si₃N₄": {"is": "amorphous Si₃N₄ with 4.3 NH₂ and 4.3 NH per nm²", "note": "This is one patch of 1.2 nm² of one glass, whose sites differ from each other and from other patches'. Its top has tetrahedra that share an edge, which may be unusually reactive.", "slab's_band_edges_from_the_vacuum_eV": {"r²SCAN+rVV10": {"highest_filled": -4.53, "lowest_empty": -0.76}, "HSE06-D3(BJ)": {"highest_filled": -5.15, "lowest_empty": -0.75}}}}, "precursor_on_the_clean_surfaces": {"Cu(111)": {"cell": "0.88 nm², 64 atoms before the gas, 4×4 k-points and 510 eV", "whole_molecule": {"held_by": "4 bonds between its Hf and the face's Cu and 3 bonds between its Cl and the face's Cu", "shortest_distances_Å": {"its Hf to the face's Cu": 2.51, "its Cl to the face's Cu": 2.43}, "its_most_stretched_bond": "Hf–Cl, by 8%", "bader_charge_of_the_bound_molecule_e": -0.3, "binding_energy_eV": {"r²SCAN+rVV10": -1.24, "rev-vdW-DF2": -0.72, "optB88-vdW": -0.78, "spread": "0.52 eV (42%)"}, "vibrations": "calculated", "desorption": {"log10_prefactor_per_second_at_250_C": 16.5, "log10_rate_constant_per_second": {"r²SCAN+rVV10": [3.0, 5.6, 7.4], "rev-vdW-DF2": [9.2, 10.6, 11.6], "optB88-vdW": [8.5, 10.1, 11.1], "spread": [6.2, 5.0, 4.2]}}}, "fastest_reaction_by_r²SCAN+rVV10_at_250_C": {"equation": "HfCl₄ → HfCl₃* + Cl*", "doubts": ["Some of these results are doubtful; see the notes after them."], "sort": "scission of its Hf–Cl bond", "lengths_at_its_top_Å": {"Hf–Cl, parting": 2.95}, "bader_charge_of_the_gas's_atoms_at_its_end_e": -0.21, "reaction_energy_eV": {"r²SCAN+rVV10": -1.19, "rev-vdW-DF2": -0.71, "optB88-vdW": -0.77, "spread": "0.48 eV (40%)"}, "vibrations": "calculated", "log10_prefactor_per_second_at_250_C": 12.8, "notes_on_the_results": {"doubts": ["By r²SCAN+rVV10 at 250 °C its product mostly falls back, so its rate rests on the assumed further step, and would be higher if that is quicker, as when its parts move apart on the metal or one of them desorbs."]}}}, "Si₃N₄": {"cell": "1.16 nm², 105 atoms before the gas, 1×1 k-points and 510 eV", "whole_molecule": {"held_by": "2 bonds between its Hf and the face's N and 1 hydrogen bond between its Cl and the face's H", "shortest_distances_Å": {"its Hf to the face's N": 2.32, "its Cl to the face's H": 2.37}, "its_most_stretched_bond": "Hf–Cl, by 7%", "bader_charge_of_the_bound_molecule_e": -0.2, "binding_energy_eV": {"r²SCAN+rVV10": -2.08, "rev-vdW-DF2": -1.84, "optB88-vdW": -2.03, "HSE06-D3(BJ)": -2.35, "ωB97M-V": -2.29, "spread": "0.51 eV (25%)"}, "vibrations": "calculated", "desorption": {"log10_prefactor_per_second_at_250_C": 17.7, "log10_rate_constant_per_second": {"r²SCAN+rVV10": [-5.6, -1.1, 1.9], "rev-vdW-DF2": [-2.8, 1.1, 3.8], "optB88-vdW": [-5.0, -0.7, 2.3], "HSE06-D3(BJ)": [-8.9, -3.8, -0.3], "ωB97M-V": [-8.2, -3.2, 0.1], "spread": [6.1, 4.9, 4.1]}}}, "fastest_reaction_by_r²SCAN+rVV10_at_250_C": {"equation": "N–H* + HfCl₄ → N–HfCl₃* + HCl", "sort": "exchange of its Cl with the face's N–H", "lengths_at_its_top_Å": {"N–H, parting": 1.52, "Hf–Cl, parting": 4.18, "Hf–N, forming": 2.13}, "reaction_energy_with_the_by_product_in_the_gas_eV": {"r²SCAN+rVV10": -0.81, "rev-vdW-DF2": -0.64, "optB88-vdW": -0.76, "HSE06-D3(BJ)": -1.02, "ωB97M-V": -0.99, "spread": "0.38 eV (47%)"}, "desorption_barrier_of_the_by_product_eV": {"r²SCAN+rVV10": 0.48, "rev-vdW-DF2": 0.44, "optB88-vdW": 0.48, "HSE06-D3(BJ)": 0.49, "ωB97M-V": 0.37, "spread": "0.12 eV (25%)"}, "vibrations": "calculated", "log10_prefactor_per_second_at_250_C": 12.0}}}, "inhibitor_on_the_clean_surfaces": {"Cu(111)": {"cell": "0.88 nm², 64 atoms before the gas, 4×4 k-points and 540 eV", "whole_molecule": {"held_by": "1 bond between its O and the face's Cu", "shortest_distances_Å": {"its O to the face's Cu": 2.08}, "bader_charge_of_the_bound_molecule_e": -0.04, "binding_energy_eV": {"r²SCAN+rVV10": -0.83, "rev-vdW-DF2": -0.59, "optB88-vdW": -0.7, "spread": "0.24 eV (29%)"}, "vibrations": "calculated", "desorption": {"log10_prefactor_per_second_at_250_C": 16.8, "log10_rate_constant_per_second": {"r²SCAN+rVV10": [7.9, 9.6, 10.8], "rev-vdW-DF2": [10.8, 12.0, 12.7], "optB88-vdW": [9.5, 10.9, 11.8], "spread": [2.9, 2.4, 1.9]}}}, "fastest_reaction_by_r²SCAN+rVV10_at_250_C": {"equation": "tBuCOOH → O₂CtBu* + H*, by O–H scission", "doubts": ["Some of these results are doubtful; see the notes after them."], "sort": "scission of its O–H bond", "lengths_at_its_top_Å": {"O–H, parting": 1.44}, "bader_charge_of_the_gas's_atoms_at_its_end_e": -0.95, "vibrations": "calculated", "log10_prefactor_per_second_at_250_C": 12.8, "notes_on_the_results": {"doubts": ["By r²SCAN+rVV10 at 250 °C its H could return within a second, so its rate holds only if that H is carried off."]}}, "other_reactions": [{"equation": "tBuCOOH → C₅H₉O₂* + H*, by C–H scission", "doubts": ["Some of these results are doubtful; see the notes after them."], "notes_on_the_results": {"doubts": ["Its reaction energy is that of a lower form of the product, to which no way was calculated."]}}]}, "Si₃N₄": {"cell": "1.16 nm², 105 atoms before the gas, 1×1 k-points and 540 eV", "whole_molecule": {"held_by": "1 hydrogen bond between its H and the face's N and 2 hydrogen bonds between its O and the face's H", "shortest_distances_Å": {"its H to the face's N": 1.59, "its O to the face's H": 1.98}, "its_most_stretched_bond": "O–H, by 8%", "bader_charge_of_the_bound_molecule_e": -0.09, "binding_energy_eV": {"r²SCAN+rVV10": -1.08, "rev-vdW-DF2": -0.99, "optB88-vdW": -1.14, "HSE06-D3(BJ)": -1.09, "ωB97M-V": -1.02, "spread": "0.15 eV (14%)"}, "vibrations": "calculated", "desorption": {"log10_prefactor_per_second_at_250_C": 17.9, "log10_rate_constant_per_second": {"r²SCAN+rVV10": [5.8, 8.1, 9.7], "rev-vdW-DF2": [6.8, 8.9, 10.4], "optB88-vdW": [5.1, 7.5, 9.2], "HSE06-D3(BJ)": [5.6, 8.0, 9.6], "ωB97M-V": [6.5, 8.7, 10.1], "spread": [1.7, 1.4, 1.2]}}}, "fastest_reaction_by_r²SCAN+rVV10_at_250_C": {"equation": "NH₂* + tBuCOOH → O₂CtBu* + NH₃", "sort": "condensation of its O–H with the face's N–H group", "lengths_at_its_top_Å": {"O–H, parting": 2.84, "H–N, forming": 1.02, "Si–O, forming": 1.76}, "reaction_energy_with_the_by_product_in_the_gas_eV": {"r²SCAN+rVV10": -0.66, "rev-vdW-DF2": -0.59, "optB88-vdW": -0.74, "HSE06-D3(BJ)": -0.66, "ωB97M-V": -0.71, "spread": "0.15 eV (23%)"}, "the_same_with_the_product_settled_to_a_lower_form_which_the_rates_do_not_use_eV": {"r²SCAN+rVV10": -0.81, "rev-vdW-DF2": -0.72, "optB88-vdW": -0.88, "HSE06-D3(BJ)": -0.81, "ωB97M-V": -0.85, "spread": "0.16 eV (20%)"}, "desorption_barrier_of_the_by_product_eV": {"r²SCAN+rVV10": 0.42, "rev-vdW-DF2": 0.35, "optB88-vdW": 0.4, "HSE06-D3(BJ)": 0.42, "ωB97M-V": 0.41, "spread": "0.07 eV (17%)"}, "vibrations": "calculated", "log10_prefactor_per_second_at_250_C": 13.1}, "other_reactions": [{"equation": "tBuCOOH → O₂CtBu* + H*, by O–H scission, opening one of the face's Si–N bonds", "notes_on_the_results": {"doubts": ["At 250 °C its product mostly falls back."]}}]}}, "inhibitor_layers": {"Cu(111)": {"form": "a layer of C₅H₉O₂ from tBuCOOH, held by O–Cu bonds (tBuCOOH → C₅H₉O₂* + ½ H₂)", "molecules_in_the_cell": 5, "molecules_per_nm2": 3.4, "height_Å": 5.7, "bonds_to_the_face": {"O–Cu": {"for_each_molecule": 2.0, "mean_Å": 1.98}}, "share_of_the_face_hidden_from_above": 0.88, "widest_opening_from_above_Å": 1.9, "widest_opening_with_one_missing_Å": 3.7, "energy_of_adding_the_first_eV": {"r²SCAN+rVV10": -0.93, "rev-vdW-DF2": -0.63, "optB88-vdW": -0.78, "spread": "0.30 eV (32%)"}, "loss_by_heat": {"equation": "C₅H₉O₂* → C₅H₉O* + O*", "doubts": ["An acid's layer on a metal may also decompose by C–H scission, which wasn't searched, and so may go far sooner than this.", "Some of these results are doubtful; see the notes after them."], "reaction_energy_eV": {"r²SCAN+rVV10": 1.45, "rev-vdW-DF2": 1.62, "optB88-vdW": 1.66, "spread": "0.21 eV (14%)"}, "vibrations": "calculated and estimated", "log10_rate_of_crossing_its_top_per_molecule_per_second": {"r²SCAN+rVV10": [-7.3, -3.4, -0.7], "rev-vdW-DF2": [-7.8, -3.8, -1.1], "optB88-vdW": [-8.4, -4.3, -1.5], "spread": [1.1, 0.9, 0.8]}, "notes_on_the_results": {"doubts": ["By r²SCAN+rVV10 at 250 °C its product mostly falls back, so its rate of crossing is an upper limit on its decomposing by this path.", "In C₅H₉O₂* → C₅H₉O* + O* nothing was followed to the gas. Its products lie where the path ended, which may be far above their lowest places. So the molecule may decompose nearly as fast as it crosses that top."]}}, "loss_by_H₂O": {"equation": "C₅H₉O₂* + H₂O → tBuCOOH + OH*", "doubts": ["Some of these results are doubtful; see the notes after them."], "note": "In r²SCAN+rVV10 its top is crossed far faster than this, and the rate is set by the escape of what leaves.", "reaction_energy_with_the_by_product_adsorbed_eV": {"r²SCAN+rVV10": -0.39, "rev-vdW-DF2": -0.25, "optB88-vdW": -0.31, "spread": "0.14 eV (36%)"}, "reaction_energy_with_the_by_product_in_the_gas_eV": {"r²SCAN+rVV10": 0.64, "rev-vdW-DF2": 0.51, "optB88-vdW": 0.76, "spread": "0.25 eV (39%)"}, "vibrations": "calculated", "log10_rate_per_molecule_per_second": {"r²SCAN+rVV10": [-2.0, 1.3, 2.3], "rev-vdW-DF2": [1.3, 2.6, 3.3], "optB88-vdW": [-2.0, 0.1, 1.3], "spread": [3.3, 2.5, 2.0]}, "notes_on_the_results": {"doubts": ["A stretch of its way has no located saddle, and a higher one may lie there."]}}}, "Si₃N₄": {"form": "a layer of C₅H₉O₂ from tBuCOOH, held by O–Si bonds, in place of some of the face's NH₂ (tBuCOOH + NH₂* → C₅H₉O₂* + NH₃)", "molecules_in_the_cell": 4, "molecules_per_nm2": 3.4, "height_Å": 4.2, "bonds_to_the_face": {"O–Si": {"for_each_molecule": 1.0, "mean_Å": 1.69}}, "hydrogen_bonds": {"the face's N–H to its O": {"for_each_molecule": 0.5, "mean_Å": 2.23}}, "share_of_the_face_hidden_from_above": 0.94, "widest_opening_from_above_Å": 0.9, "widest_opening_with_one_missing_Å": 4.2, "face's_protons_left_in_the_cell": {"N–H": 7}, "energy_of_adding_the_first_eV": {"r²SCAN+rVV10": -0.86, "rev-vdW-DF2": -0.8, "optB88-vdW": -0.97, "HSE06-D3(BJ)": -0.87, "ωB97M-V": -0.93, "spread": "0.17 eV (20%)"}, "loss_by_heat": {"equation": "C₅H₉O₂* + H* → tBuCOOH", "doubts": ["Some of these results are doubtful; see the notes after them."], "reaction_energy_with_the_by_product_in_the_gas_eV": {"r²SCAN+rVV10": 3.91, "rev-vdW-DF2": 3.59, "optB88-vdW": 3.92, "HSE06-D3(BJ)": 3.92, "ωB97M-V": 4.08, "spread": "0.49 eV (13%)"}, "vibrations": "calculated", "log10_rate_per_molecule_per_second": {"r²SCAN+rVV10": [-26.4, -17.7, -12.0], "rev-vdW-DF2": [-22.6, -14.9, -10.0], "optB88-vdW": [-26.6, -17.9, -12.0], "HSE06-D3(BJ)": [-26.6, -17.9, -12.2], "ωB97M-V": [-28.5, -19.4, -13.2], "spread": [5.9, 4.5, 3.2]}, "notes_on_the_results": {"doubts": ["One of its bonds parts where no saddle was located, so its saddle is that of another stage.", "The layer is crowded, in that its weakest molecule gains 0.5 eV less than a lone one in r²SCAN+rVV10. Any one molecule's loss can relieve that, so a fast loss may only thin the layer."]}}, "loss_by_H₂O": {"equation": "C₅H₉O₂* + H₂O → tBuCOOH + OH*", "doubts": ["Some of these results are doubtful; see the notes after them."], "reaction_energy_with_the_by_product_in_the_gas_eV": {"r²SCAN+rVV10": 0.04, "rev-vdW-DF2": 0.0, "optB88-vdW": 0.23, "HSE06-D3(BJ)": 0.06, "ωB97M-V": 0.18, "spread": "0.23 eV"}, "vibrations": "calculated", "log10_rate_per_molecule_per_second": {"r²SCAN+rVV10": [-5.9, -4.7, -3.8], "rev-vdW-DF2": [-7.0, -5.6, -4.6], "optB88-vdW": [-6.9, -5.5, -4.5], "HSE06-D3(BJ)": [-8.5, -6.7, -5.6], "ωB97M-V": [-7.5, -6.0, -4.9], "spread": [2.6, 2.0, 1.8]}, "notes_on_the_results": {"doubts": ["A stretch of its way has no located saddle, and a higher one may lie there.", "The layer is crowded, in that its weakest molecule gains 0.5 eV less than a lone one in r²SCAN+rVV10. Any one molecule's loss can relieve that, so a fast loss may only thin the layer."]}}}}, "precursor_on_a_full_layer": {"Cu(111)": {"cell": "1.48 nm², with 188 atoms in the slab and its layer, 2×2 k-points and a cutoff of 540 eV", "whole_molecule": {"held_by": "no bond or hydrogen bond, going by distances", "shortest_distances_Å": {"its Hf to an inhibitor's H": 3.1}, "height_of_its_Hf_above_the_undisturbed_layer's_highest_heavy_atom_Å": 3.4, "bader_charge_of_the_bound_molecule_e": 0.0, "binding_energy_eV": {"r²SCAN+rVV10": -0.35, "rev-vdW-DF2": -0.3, "optB88-vdW": -0.46, "spread": "0.16 eV (46%)"}, "vibrations": "estimated", "desorption": {"log10_rate_constant_per_second": {"r²SCAN+rVV10": ["at once", "at once", "at once"], "rev-vdW-DF2": ["at once", "at once", "at once"], "optB88-vdW": [12.3, "at once", "at once"]}}}}, "Si₃N₄": {"cell": "1.16 nm², with 157 atoms in the slab and its layer, 1×1 k-points and a cutoff of 540 eV", "whole_molecule": {"held_by": "no bond or hydrogen bond, going by distances", "shortest_distances_Å": {"its Hf to an inhibitor's H": 3.0}, "height_of_its_Hf_above_the_undisturbed_layer's_highest_heavy_atom_Å": 2.2, "bader_charge_of_the_bound_molecule_e": 0.0, "binding_energy_eV": {"r²SCAN+rVV10": -0.38, "rev-vdW-DF2": -0.33, "optB88-vdW": -0.51, "HSE06-D3(BJ)": -0.45, "ωB97M-V": -0.44, "spread": "0.18 eV (47%)"}, "vibrations": "estimated", "desorption": {"log10_rate_constant_per_second": {"r²SCAN+rVV10": ["at once", "at once", "at once"], "rev-vdW-DF2": ["at once", "at once", "at once"], "optB88-vdW": [11.8, 12.7, "at once"], "HSE06-D3(BJ)": [12.4, "at once", "at once"], "ωB97M-V": [12.6, "at once", "at once"]}}}}}, "precursor_on_a_layer_with_one_molecule_missing": {"Cu(111)": {"cell": "1.48 nm², with 172 atoms in the slab and its layer, 2×2 k-points and a cutoff of 540 eV", "doubts": ["Some of these results are doubtful; see the notes after them."], "not_searched": ["No further reaction was searched, since in the learned potential the precursor reacts freely with the face itself."], "whole_molecule": {"held_by": "bonding of its Hf to an inhibitor's O, bonding of its Hf to the face's Cu and bonding of its Cl to the face's Cu", "shortest_distances_Å": {"its Cl to the face's Cu": 2.44, "its Hf to the face's Cu": 2.87, "its Hf to an inhibitor's O": 1.97}, "height_of_its_Hf_above_the_undisturbed_layer's_highest_heavy_atom_Å": -2.3, "bader_charge_of_the_bound_molecule_e": -0.09, "binding_energy_eV": {"r²SCAN+rVV10": -2.33, "rev-vdW-DF2": -1.8, "optB88-vdW": -1.97, "spread": "0.53 eV (23%)"}, "vibrations": "estimated", "desorption": {"log10_prefactor_per_second_at_250_C": 16.8, "log10_rate_constant_per_second": {"r²SCAN+rVV10": [-10.2, -5.0, -1.5], "rev-vdW-DF2": [-3.9, 0.1, 2.8], "optB88-vdW": [-6.0, -1.6, 1.4], "spread": [6.3, 5.1, 4.3]}}}, "fastest_reaction_by_r²SCAN+rVV10_at_250_C": {"equation": "HfCl₄ → HfCl₃* + Cl*", "doubts": ["Some of these results are doubtful; see the notes after them."], "sort": "scission of its Hf–Cl bond", "lengths_at_its_top_Å": {"Hf–Cl, parting": 3.59}, "vibrations": "from the clean face and estimated", "log10_prefactor_per_second_at_250_C": 13.1, "notes_on_the_results": {"doubts": ["By r²SCAN+rVV10 at 250 °C its product mostly falls back, so its rate rests on the assumed further step, and would be higher if that is quicker, as when its parts move apart on the metal or one of them desorbs.", "The search moved inhibitors by up to 2.9 Å across the face, and the energies include that. No barrier to those moves was calculated, so the layer may block more than this shows."]}}, "notes_on_the_results": {"doubts": ["The search moved inhibitors by up to 2.0 Å across the face, and the energies include that. No barrier to those moves was calculated, so the layer may block more than this shows."]}}, "Si₃N₄": {"cell": "1.16 nm², with 144 atoms in the slab and its layer, 1×1 k-points and a cutoff of 540 eV", "whole_molecule": {"held_by": "bonding of its Hf to an inhibitor's O, bonding of its Hf to the face's N and hydrogen bonding of its Cl to the face's H", "shortest_distances_Å": {"its Cl to the face's H": 2.34, "its Hf to the face's N": 2.6, "its Hf to an inhibitor's O": 2.09}, "height_of_its_Hf_above_the_undisturbed_layer's_highest_heavy_atom_Å": -2.5, "bader_charge_of_the_bound_molecule_e": -0.1, "binding_energy_eV": {"r²SCAN+rVV10": -1.39, "rev-vdW-DF2": -1.03, "optB88-vdW": -1.34, "HSE06-D3(BJ)": -1.48, "ωB97M-V": -1.71, "spread": "0.68 eV (49%)"}, "vibrations": "estimated", "desorption": {"log10_prefactor_per_second_at_250_C": 18.8, "log10_rate_constant_per_second": {"r²SCAN+rVV10": [2.2, 5.4, 7.6], "rev-vdW-DF2": [6.5, 8.8, 10.4], "optB88-vdW": [2.8, 5.8, 7.9], "HSE06-D3(BJ)": [1.2, 4.6, 6.9], "ωB97M-V": [-1.6, 2.3, 5.0], "spread": [8.1, 6.5, 5.4]}}}, "other_reactions": [{"equation": "[C₅H₉O₂]* + HfCl₄ → Cl* + [C₅H₉O₂]HfCl₃, where the inhibitor's group is in square brackets", "doubts": ["Some of these results are doubtful; see the notes after them."], "r²SCAN+rVV10": {"reaction_energy_with_the_by_product_in_the_gas_eV": 0.09}, "notes_on_the_results": {"doubts": ["Its saddle is so flat that the precursor's and the reacting atoms' vibrations show no unstable mode, so it may be only a shoulder."]}}]}}, "comparison": {"about": "These are calculated steps on ideal slabs, and no forecast of whether or where a film grows, even where the methods agree. A rule that we built on such steps called 22 of 50 published cases of selective deposition rightly (44%), where always saying “no selectivity” gets 25. What follows comes from the same states as the rates above. The precursor's uptake is how often an empty site gains it for at least a second. Where the bound molecule stays that long, every collision is assumed to count, less any that a calculated saddle before that state turns back. Otherwise it's the collisions times the chance of its likeliest reaction that leaves its central atom there. It has a range where a product can fall back or carry that atom off, or where the whole molecule, if it ignored its neighbours, would fill most sites but leaves within a second, as the further step that uses that state up takes a second or no time. Where r²SCAN+rVV10 has a by-product leave within that second, its calculated exit is the further step, and gives no range. By our own criterion the inhibitor stays where a lone molecule takes the layer's form within 100 s at 100 Pa, and then can't return to the gas within a second. A form that loses an H to a metal, or an acidic one to a bare metallic nitride's N or a metal's adsorbed O (whose hop to the metal is assumed), stays instead unless it's over 0.2 eV uphill in free energy, with that H adsorbed or gone as H₂ at 0.1 Pa, and always where we lack the H's energy. The layer is then taken to be complete, unless heat removes one of its molecules, or takes one over the top of a scission on a metal (other than a β hydrogen's), within a second, which may only thin it, and the precursor then has no rate. Nor has it where a form that wouldn't last crosses such a top, or loses one of two fragments other than H, sooner than it returns to the gas. Otherwise, where no form stays the surface is taken to be clean, though a few molecules may still break there, and where only another form does, whose layer wasn't calculated, the precursor has no rate. A layer is full by our own cut-off on what a further molecule gains, and a missing molecule's site is as it was before the inhibitor came. Further bonds, cross-links and reactions of a molecule's leftover ligands are left out, and only a few sorts of loss were searched. A form that has given off a by-product is assumed not to return, though on a hydroxylated oxide it might, by taking a neighbouring OH's proton.", "the_inhibitor's_fate": {"Cu(111)": {"note": "These leave out a possible way of decomposing, which wasn't searched.", "r²SCAN+rVV10": ["stays", "stays", "stays"], "rev-vdW-DF2": ["stays", "stays", "stays but may not fill its layer"], "optB88-vdW": ["stays", "stays", "stays"]}, "Si₃N₄": {"r²SCAN+rVV10": ["stays", "stays", "stays"], "rev-vdW-DF2": ["stays", "stays", "stays"], "optB88-vdW": ["stays", "stays", "stays"], "HSE06-D3(BJ)": ["stays", "stays", "stays"], "ωB97M-V": ["stays", "stays", "stays"]}}, "log10_of_the_precursor's_uptake_on_Cu(111)_over_that_on_Si₃N₄": {"without the inhibitor": {"r²SCAN+rVV10": ["-3.0 to 0.0", "-5.5 to 0.0", "-7.2 to 0.0"], "rev-vdW-DF2": ["-8.8 to 0.0", "-10.2 to 0.0", "-11.1 to -0.1"], "optB88-vdW": ["-8.1 to 0.0", "-9.6 to 0.0", "-10.6 to 0.0"], "spread": [5.8, 4.7, 3.9]}}, "at_250_C": {"the inhibitor": "By r²SCAN+rVV10, on Cu(111) the inhibitor stays, and on Si₃N₄ it stays. On Cu(111) the layer's form lasts only if the H that it loses is carried off. On Cu(111) H₂O removes a better-held molecule of the layer in very roughly 10^-1 s (C₅H₉O₂* + H₂O → tBuCOOH + OH*, +0.6 eV). What that leaves can differ from the calculated gap. On Cu(111) the layer may decompose far sooner than calculated, by a scission that wasn't searched.", "without the inhibitor": "By r²SCAN+rVV10, on Cu(111) the precursor is taken up by reacting (HfCl₄ → HfCl₃* + Cl*), at about 10^-1 s⁻¹, or at about 10^4 s⁻¹ if that product, which can fall back, is used up at once. On Si₃N₄ the precursor binds by 2.1 eV and stays, and is assumed to be taken up at every collision, which is an upper limit, as any barrier on its way in is left out. Its calculated uptake is left undecided between the two by all 3 methods."}}, "run_times": {"about": "Measured hours of all the calculations that this pair draws on, most of which other records share. A card is a GPU.", "programs": ["dft", "dft", "PET-MAD-S 1.6.0", "dft-python", "simple-dftd3 1.7"], "r²SCAN+rVV10": {"core_hours": 1533.78}, "rev-vdW-DF2": {"core_hours": 197.19}, "optB88-vdW": {"core_hours": 224.37}, "HSE06-D3(BJ)": {"core_hours": 17.59, "card_hours": 0.13}, "ωB97M-V": {"core_hours": 73.0, "card_hours": 0.24}, "searches, and other runs": {"core_hours": 872.42, "card_hours": 0.28}}}